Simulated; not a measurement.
{"formula": "Pt7Zn12", "space_group": "Pbam", "property": "surface energy and work function", "of": {"face": "(1 1 0)", "termination": "Zn, with Pt at 0.12 Å, half a plane of Zn at 0.88 Å, Pt at 1.15 Å, Zn at 1.94 Å, Pt at 2.06 Å, Zn at 2.34 Å, half a plane of Zn at 2.82 Å, PtZn2 at 3.08 Å and Zn at 3.91 Å beneath it as cut"}, "method": {"name": "r²SCAN on a slab", "program": "dft", "known_error": "In our r²SCAN tests, work functions were 0.2 eV too low on average and up to 0.7 (37 faces of 16 crystals), and five elements' mean surface energies within 21% of measurement; compounds' are untested."}, "notes": ["The surface stress is rough: in our test on one face of a metal, it went from 0.8 to 1.9 N/m with the mesh and the thickness.", "The cut isn't flat, but goes round some atoms.", "The cut breaks 43.8 Pt–Zn (2.63 to 3.04 Å) and 12.2 Zn–Zn (2.59 to 2.68 Å) bonds per nm², for the two new faces together.", "The slab is bare and stoichiometric. A learned potential (PET-OMat) chose its cut and starting positions, from which r²SCAN relaxed it. A reconstruction may have been missed, and no other thickness was tried.", "The values leave out spin–orbit coupling."], "caution": "Some of these results are doubtful; see the notes after them.", "structure": {"cell": {"a": 6.953, "b": 28.817, "c": 2.774}, "sites": [["Pt", "2a", 0, 0, 0], ["Pt", "4g", 0.0058, 0.1442, 0], ["Pt", "4g", 0.0381, 0.7188, 0], ["Pt", "4g", 0.0369, 0.5675, 0], ["Zn", "4h", 0.1236, 0.0713, 0.5], ["Zn", "4h", 0.1309, 0.6433, 0.5], ["Zn", "4h", 0.1399, 0.216, 0.5], ["Zn", "4h", 0.183, 0.492, 0.5], ["Zn", "4h", 0.2278, 0.8006, 0.5], ["Zn", "4h", 0.2547, 0.8986, 0.5]], "relaxed_in": "r²SCAN", "starting_structure": "a measured one from the Crystallography Open Database", "slab": {"atoms": 76, "thickness_A": 13.5, "surface_cell": {"a": 2.77, "b": 29.64, "gamma": 90.0}}}, "values": {"surface_energy_J_per_m2": 1.26, "work_function_eV": 4.49, "tensile_surface_stress_averaged_over_directions_N_per_m": 0.3, "outer_atoms_move_out_from_slab_middle_A": {"Zn": -0.24}}, "ground_state": {"method": "r²SCAN", "program": "dft", "energy_above_hull_meV_per_atom": 1, "magnetic_order": "none"}, "notes_on_the_results": {"notes": ["Another cut of this face, which the learned potential puts about as low or lower, wasn't calculated to the end or failed a check."]}, "run_times": {"this_property": ["The learned potential PET-OMat, first guess at the structure, which DFT may not use (38 atoms): 11 s on 4 vCPUs (AMD EPYC).", "The learned potential PET-OMat, screening and relaxations of candidate slabs, 5 runs: from 82 s (at most 112 atoms, 1 face) to 4.0 min (at most 112 atoms, 5 faces) on 16 vCPUs (Intel Xeon), summing to 11 min.", "r²SCAN relaxation in a fixed cell, 5 runs (cell with vacuum): from 64 s (38 atoms, 78 k-points, 4 steps) to 5.2 min (76 atoms, 26 k-points, 4 steps) on 16 vCPUs, summing to 16 min.", "r²SCAN single point, 8 runs: from 73 s (38 atoms, 160 k-points, cell with vacuum) to 5.7 min (76 atoms, 40 k-points, cell with vacuum) on 16 vCPUs, summing to 23 min.", "Together these used 13 vCPU-hours.", "These runs were for 5 cuts of its faces together."]}}